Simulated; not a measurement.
{"formula": "NiRh3As2", "space_group": "Ibam", "property": "electric field gradients and quadrupole couplings", "method": {"name": "r²SCAN", "program": "our DFT code", "known_error": "In our tests on 74 crystals, 83 quadrupole couplings of various elements lay typically 10% from the measured ones, and within 25% four times in five, though small ones can be far off."}, "notes": ["The gradients are for atoms at rest. Vzz is the tensor's principal value of largest size. A coupling is the size of eQVzz/h, for the isotope's tabulated quadrupole moment Q (Stone, IAEA, INDC(NDS)-0833, 2021). A site's number counts its element's sites in the structure's order.", "The gradient at Ni is less sure than the known error says. In our repeats of gradients over 0.3 × 10²¹ V/m² that passed our other checks, our DFT code's and VASP's sizes differed by over a quarter at 17 of 48 sites of Ni and 12 of 44 of Ir, against 4% of all others."], "caution": "Some of these results are doubtful; see the notes after them.", "structure": {"cell": {"a": 5.177, "b": 12.307, "c": 5.266}, "sites": [["Ni", "4a", 0, 0, 0.25], ["Rh", "4b", 0.5, 0, 0.25], ["Rh", "8j", 0.2302, 0.1842, 0], ["As", "8j", 0.2425, 0.874, 0]], "relaxed_in": "r²SCAN", "starting_structure": "a calculated one from the Alexandria database"}, "values": {"sites": {"Ni": {"Vzz_1e21_V_per_m2": 1.78, "asymmetry": 0.65, "isotope": "61Ni", "quadrupole_coupling_size_MHz": 6.96, "highest_NQR_line_MHz": 3.71}, "Rh1": {"Vzz_1e21_V_per_m2": 2.72, "asymmetry": 0.35}, "Rh2": {"Vzz_1e21_V_per_m2": -2.33, "asymmetry": 0.35}, "As": {"Vzz_1e21_V_per_m2": -7.43, "asymmetry": 0.28, "Vzz_axis": "at 14° to its shortest bond (to Rh)", "isotope": "75As", "quadrupole_coupling_size_MHz": 55.9, "highest_NQR_line_MHz": 28.3}}}, "ground_state": {"method": "r²SCAN", "program": "our DFT code", "energy_above_hull_meV_per_atom": 85, "magnetic_order": "none"}, "notes_on_the_results": {"notes": ["By Löwdin's projections, As's p orbital along the axis of Vzz holds 1.20 electrons, and the two across it 1.16 each on average. These counts move charge from anions to cations, so they compare only between sites with like neighbours, and to about 0.03 electron. In our tests an imbalance of under 0.2 electron followed the gradient poorly.", "At Ni, Rh1 and Rh2, a coarser mesh of k-points may change the gradient by up to a quarter, or by 0.04 × 10²¹ V/m² where it is small."]}, "run_times": {"this_property": ["Our DFT code, r²SCAN single point with electric field gradients (12 atoms, 1,152 k-points): 29 s on 16 vCPUs (Intel Xeon).", "Our DFT code, r²SCAN single point with electric field gradients (12 atoms, 512 k-points): 51 s on 4 vCPUs (Intel Xeon).", "Our DFT code, r²SCAN single point (12 atoms, 512 k-points): 94 s on 4 vCPUs (Intel Xeon).", "Together these used 17 vCPU-minutes."]}}